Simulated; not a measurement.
{"formula": "Pb4(BO3)2(SO4)", "space_group": "P2_1/c", "property": "electric field gradients and quadrupole couplings", "method": {"name": "r²SCAN", "program": "dft", "known_error": "In our tests on 74 crystals, 83 quadrupole couplings of various elements lay typically 10% from the measured ones, and within 25% four times in five, though small ones can be far off."}, "notes": ["The gradients are for atoms at rest. Vzz is the tensor's principal value of largest size. A coupling is the size of eQVzz/h, for the isotope's tabulated quadrupole moment Q (Stone, IAEA, INDC(NDS)-0833, 2021). A site's number counts its element's sites in the structure's order.", "Spin–orbit coupling is left out, which can move the gradients at and beside Pb. In our tests it moved some heavy elements' by next to nothing, and Bi's in Bi₂Se₃ by over half.", "We haven't compared a gradient at Pb1, Pb2, Pb3 and Pb4 with measurement, so the known error doesn't cover it.", "The remaining notes are on the crystal's structure and ground state.", "The gap in r²SCAN is typically 20 to 30% too narrow, by our tests.", "With spin–orbit coupling a gap in r²SCAN is usually too narrow, so it needn't be nearer the real one than the gap without."], "caution": "Some of these results are doubtful; see the notes after them.", "structure": {"cell": {"a": 6.983, "b": 15.913, "c": 9.572, "beta": 109.64}, "sites": [["Pb", "4e", 0.0023, 0.1816, 0.4241], ["Pb", "4e", 0.138, 0.062, 0.7944], ["Pb", "4e", 0.35, 0.0682, 0.2014], ["Pb", "4e", 0.4535, 0.6718, 0.9118], ["B", "4e", 0.2044, 0.2447, 0.2267], ["B", "4e", 0.267, 0.5025, 1.0003], ["S", "4e", 0.289, 0.6326, 0.5109], ["O", "4e", 0.0594, 0.2015, 0.7439], ["O", "4e", 0.0925, 0.5961, 0.5051], ["O", "4e", 0.1819, 0.5095, 0.8475], ["O", "4e", 0.2316, 0.0676, 0.5736], ["O", "4e", 0.257, 0.2445, 0.1014], ["O", "4e", 0.2835, 0.1828, 0.3337], ["O", "4e", 0.2983, 0.7236, 0.5514], ["O", "4e", 0.3173, 0.624, 0.3649], ["O", "4e", 0.3904, 0.5667, 0.0764], ["O", "4e", 0.4569, 0.5898, 0.6287]], "relaxed_in": "r²SCAN", "starting_structure": "a measured one from the Crystallography Open Database"}, "values": {"sites": {"Pb1": {"Vzz_1e21_V_per_m2": -29.1, "asymmetry": 0.08}, "Pb2": {"Vzz_1e21_V_per_m2": -18.6, "asymmetry": 0.91}, "Pb3": {"Vzz_1e21_V_per_m2": -32.7, "asymmetry": 0.36}, "Pb4": {"Vzz_1e21_V_per_m2": -17.2, "asymmetry": 0.97}, "B1": {"Vzz_1e21_V_per_m2": 2.64, "asymmetry": 0.15, "Vzz_axis": "at 88° to its shortest bond (to O)", "isotope": "11B", "quadrupole_coupling_size_MHz": 2.59, "highest_NQR_line_MHz": 1.3}, "B2": {"Vzz_1e21_V_per_m2": 2.7, "asymmetry": 0.02, "Vzz_axis": "at 89° to its shortest bond (to O)", "isotope": "11B", "quadrupole_coupling_size_MHz": 2.65, "highest_NQR_line_MHz": 1.32}, "S": {"Vzz_1e21_V_per_m2": -0.98, "asymmetry": 0.87, "isotope": "33S", "quadrupole_coupling_size_MHz": 1.64, "highest_NQR_line_MHz": 0.92}, "O1": {"Vzz_1e21_V_per_m2": -5.94, "asymmetry": 0.58, "isotope": "17O", "quadrupole_coupling_size_MHz": 3.68, "highest_NQR_line_MHz": 1.04}, "O2": {"Vzz_1e21_V_per_m2": 13.2, "asymmetry": 0.02, "isotope": "17O", "quadrupole_coupling_size_MHz": 8.18, "highest_NQR_line_MHz": 2.45}, "O3": {"Vzz_1e21_V_per_m2": -7.72, "asymmetry": 0.27, "isotope": "17O", "quadrupole_coupling_size_MHz": 4.78, "highest_NQR_line_MHz": 1.41}, "O4": {"Vzz_1e21_V_per_m2": -5.99, "asymmetry": 0.53, "isotope": "17O", "quadrupole_coupling_size_MHz": 3.71, "highest_NQR_line_MHz": 1.06}, "O5": {"Vzz_1e21_V_per_m2": -4.55, "asymmetry": 0.61, "isotope": "17O", "quadrupole_coupling_size_MHz": 2.82, "highest_NQR_line_MHz": 0.795}, "O6": {"Vzz_1e21_V_per_m2": 4.18, "asymmetry": 0.77, "isotope": "17O", "quadrupole_coupling_size_MHz": 2.59, "highest_NQR_line_MHz": 0.71}, "O7": {"Vzz_1e21_V_per_m2": 13.1, "asymmetry": 0.19, "isotope": "17O", "quadrupole_coupling_size_MHz": 8.14, "highest_NQR_line_MHz": 2.42}, "O8": {"Vzz_1e21_V_per_m2": 13.0, "asymmetry": 0.05, "isotope": "17O", "quadrupole_coupling_size_MHz": 8.08, "highest_NQR_line_MHz": 2.42}, "O9": {"Vzz_1e21_V_per_m2": 4.75, "asymmetry": 0.36, "isotope": "17O", "quadrupole_coupling_size_MHz": 2.94, "highest_NQR_line_MHz": 0.861}, "O10": {"Vzz_1e21_V_per_m2": 13.2, "asymmetry": 0.03, "isotope": "17O", "quadrupole_coupling_size_MHz": 8.15, "highest_NQR_line_MHz": 2.45}}}, "ground_state": {"method": "r²SCAN", "program": "dft", "energy_above_hull_meV_per_atom": 2, "magnetic_order": "none"}, "notes_on_the_results": {"notes": ["By Löwdin's projections, B1's p orbital along the axis of Vzz holds 0.54 electrons, and the two across it 0.64 each on average; B2's p orbital along the axis of Vzz holds 0.53 electrons, and the two across it 0.64 each on average. These counts move charge from anions to cations, so they compare only between sites with like neighbours, and to about 0.03 electron. In our tests an imbalance of under 0.2 electron followed the gradient poorly.", "Where the asymmetry is near 1, Vzz's sign and axis say little.", "The remaining notes are on the crystal's structure and ground state.", "The ground state's band edges weren't searched for again with spin–orbit coupling, so its gap with that may be too wide."]}, "run_times": {"this_property": ["r²SCAN single point with electric field gradients (68 atoms, 40 k-points): 59 s on 16 vCPUs (Intel Xeon).", "r²SCAN single point (68 atoms, 40 k-points): 77 s on 16 vCPUs (Intel Xeon).", "Together these used 36 vCPU-minutes."]}}